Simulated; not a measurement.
{"formula": "MgIn3Ga4", "space_group": "C2/m", "property": "relaxed structure and formation energy", "method": {"name": "r²SCAN", "program": "dft", "known_error": "On alloys and other crystals with few anions or none in our tests, it missed measured formation enthalpies by 0.05 eV per atom and volumes by 1.5% on average. Its competing phases and elements may have used any of our builds. Put on one zero, their energies agreed within 0.13 meV per atom in nine of ten, but about one magnetic run in fifty ended in another state."}, "notes": ["The hull is built from a list of measured and predicted phases of these elements, in the same method. Most of those were relaxed by a learned potential and then loosely by DFT, which in a few left the potential's cell as it was.", "The states at the Fermi level are averaged over about 0.1 eV.", "A label such as In1 counts that element's sites, in the structure's order.", "The formation energy is relative to hcp Mg, tetragonal In and α-Ga.", "Our list of phases has no other structure of this formula, so none was compared."], "structure": {"cell": {"a": 21.342, "b": 3.069, "c": 5.66, "beta": 108}, "sites": [["Mg", "2a", 0, 0, 0], ["In", "2d", 0, 0.5, 0.5], ["In", "4i", 0.3422, 0, 0.1967], ["Ga", "4i", 0.2158, 0, 0.2881], ["Ga", "4i", 0.3892, 0, 0.7323]], "relaxed_in": "r²SCAN", "before_relaxation": {"source": "a calculated one from the Alexandria database", "space_group": "C2/m", "cell": {"a": 21.89, "b": 3.029, "c": 5.613, "beta": 101.5}, "sites": [["Mg", "2a", 0, 0, 0], ["In", "2d", 0, 0.5, 0.5], ["In", "4i", 0.3502, 0, 0.2457], ["Ga", "4i", 0.2175, 0, 0.2719], ["Ga", "4i", 0.3913, 0, 0.7755]]}}, "values": {"formation_energy_eV_per_atom": 0.045, "energy_above_hull_meV_per_atom": 105, "cohesive_energy_eV_per_atom": 2.49, "band_gap_eV": 0.0, "states_at_fermi_level_per_eV_per_atom": 0.4, "unenhanced_sommerfeld_coefficient_mJ_per_K2_per_mol_of_atoms": 0.95, "density_g_per_cm3": 6.1, "volume_Å3_per_atom": 22.04, "magnetic_order": "none", "dimensions_of_bonding": 3, "is_polar": false, "nearest_neighbours_Å": {"Ga–Ga": 2.69, "Mg–Ga": 2.83, "In–Ga": 2.88}, "neighbours": {"Mg": "4 Ga at 2.83 Å, 2 Mg at 3.07 Å and 4 In at 3.22 Å", "In1": "2 Ga at 3.04 Å, 4 In (2 at 3.07 and 2 at 3.27 Å) and 4 Mg at 3.22 Å", "In2": "5 Ga at 2.88 to 3.09 Å and 3 In (2 at 3.07 and 1 at 3.27 Å)", "Ga1": "6 Ga (2 at 2.69, 2 at 2.84 and 2 at 3.07 Å) and 3 In (1 at 2.90 and 2 at 3.05 Å)", "Ga2": "4 Ga (2 at 2.69 and 2 at 3.07 Å), 2 Mg at 2.83 Å and 3 In (1 at 2.88, 1 at 3.04 and 1 at 3.09 Å)"}, "lowest_mixture_of_other_formulas": [{"formula": "Mg2Ga5", "space_group": "I4/mmm", "share_of_atoms": 0.438, "formation_energy_eV_per_atom": -0.137, "structure_is_from": "the Materials Project"}, {"formula": "In", "share_of_atoms": 0.375}, {"formula": "Ga", "share_of_atoms": 0.188}], "energy_above_that_mixture_meV_per_atom": 105}, "notes_on_the_results": {"notes": ["DFT reaches this structure both by itself and after a learned potential has taken the relaxation's first steps. No distortion of lower symmetry was looked for, except any that an order of spins or orbitals brings, so the crystal may be unstable against one.", "No moments survive from a start with parallel spins."]}, "run_times": {"relaxation_and_ground_state": ["The learned potential PET-MAD, first guess at the structure, which DFT may not use (8 atoms): 11 s on 4 vCPUs (AMD EPYC).", "r²SCAN single point, 4 runs (8 atoms): from 6 s (60 k-points, spin-polarised) to 19 s (192 k-points, light settings) on 4 vCPUs, summing to 50 s.", "r²SCAN single point (8 atoms, 560 k-points): 6 s on 16 vCPUs (AMD EPYC).", "r²SCAN relaxation, 3 runs (8 atoms): from 13 s (240 k-points, 6 steps) to 43 s (560 k-points, 7 steps) on 16 vCPUs (Intel Xeon), summing to 95 s.", "r²SCAN relaxation (8 atoms, 80 k-points, 6 steps): 10 s on 4 vCPUs (AMD EPYC).", "r²SCAN single point with band energies (8 atoms, 315 k-points, bands at 364 k-points): 7 s on 16 vCPUs (AMD EPYC).", "Together these used 34 vCPU-minutes."]}}